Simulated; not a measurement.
{"formula": "SrMnO3", "space_group": "Pm-3m", "property": "dielectric response", "method": {"name": "r²SCAN+U (U = 1.7 eV on Mn) finite displacements for the vibrations and the Born charges, by forces and Berry phases, and HSE06 perturbation theory for the electronic permittivity, at 0 K, in its magnetic order", "program": "dft", "known_error": "In our tests of this method on magnetic insulators in which HSE06 gave a value, most of them with a U, the electronic permittivity was typically 5% from the measured one (12 crystals, whose mean errors reached 10%), and the static one typically 7% (15, many measured at room temperature, whose mean errors reached 21%)."}, "notes": ["Perturbation theory here doesn't take r²SCAN with spin, so the electronic permittivity is HSE06's, on the same structure.", "The indices and the reflectance, at normal incidence, hold well below the gap and above the vibrations, and the polarisability is by Clausius and Mossotti's relation.", "Tensors have x along a and y in the plane of a and b, and a Born tensor is that of the atom at its site's listed position, with a row for each direction of the field.", "The listed frequencies are harmonic, at Γ and transverse, with each degenerate set given once. Stability away from Γ wasn't calculated.", "The remaining notes are on the crystal's structure and ground state.", "In our tests on oxides, the gap in r²SCAN with a U missed measured ones by 0.5 eV on average, and was about as often too wide as too narrow.", "r²SCAN+U can choose the wrong magnetic order, or give one to a crystal that really has none."], "caution": "Some of these results are doubtful; see the notes after them.", "values": {"static_permittivity": 94.2, "electronic_permittivity": 7.28, "ionic_permittivity": 86.9, "refractive_index": 2.7, "principal_refractive_indices": [2.697, 2.697, 2.697], "birefringence": 0.0, "reflectance_below_the_gap": 0.211, "electronic_polarisability_Å3_per_formula_unit": 8.85, "static_permittivity_tensor": [[94.2, 0, 0], [0, 94.2, 0], [0, 0, 94.2]], "electronic_permittivity_tensor": [[7.28, 0, 0], [0, 7.28, 0], [0, 0, 7.28]], "born_charges_e": [{"site": "Sr", "mean": 2.54}, {"site": "Mn", "mean": 7.55}, {"site": "O", "mean": -3.36, "tensor": [[-6.69, 0, 0], [0, -1.7, 0], [0, 0, -1.7]]}], "infrared_active_frequencies_cm-1": [181, 191, 500], "permittivity_that_each_adds": [26.0, 57.3, 3.63], "other_optical_frequencies_cm-1": [281], "highest_polar_longitudinal_frequency_cm-1": 795}, "measured": ["Measured: electronic permittivity 7.6 (cubic perovskite, ceramic, 300 K, infrared reflectivity above the phonon frequencies).", "Measured: highest zone-centre phonon 508 cm⁻¹ (polycrystal, 95.8% dense, 80 K, Raman).", "Measured: static permittivity 110 (5 K, dielectric measurement at 1 MHz)."], "structure": {"cell": {"a": 3.798}, "sites": [["Sr", "1a", 0, 0, 0], ["Mn", "1b", 0.5, 0.5, 0.5], ["O", "3c", 0, 0.5, 0.5]], "relaxed_in": "r²SCAN+U (U = 1.7 eV on Mn)", "starting_structure": "a calculated one from the Materials Project"}, "ground_state": {"method": "r²SCAN+U", "program": "dft", "energy_above_hull_meV_per_atom": 40, "magnetic_order": "antiferromagnetic"}, "notes_on_the_results": {"notes": ["Of the 86.9 that the ions add to the mean permittivity, 57.3 comes from the vibration at 191 cm⁻¹ (kinetic energy 67% Mn and 26% O) and 26.0 from that at 181 cm⁻¹ (48% O and 47% Sr). The polar vibrations' mean frequency, weighted by what each adds and taken over inverse squares, is 191 cm⁻¹.", "The lowest optical vibration's kinetic energy is 48% O and 47% Sr, and the highest one's 100% O.", "Where the gap without exact exchange is narrow or closed, as it is here, HSE06's electronic permittivity can be far off.", "Whether it has a gap depends on its magnetic state, since it is a metal in at least one other that was tried.", "The structure's symmetry forbids piezoelectricity.", "For comparison, the crystal was relaxed again and calculated wholly in PBEsol, with a U of 3.9 eV on Mn. Its volume there is 0.9% smaller. Its gap on the k-mesh is then 0.50 eV. That gives a mean electronic permittivity of 10.68 and a static one of 82.2, with the lowest vibration at 169 cm⁻¹. That relaxation, and any run in PBEsol with phonons or Berry phases, count in this record's times, but not in its values.", "The remaining notes are on the crystal's structure and ground state.", "The crystal lies 40 meV per atom above another structure of this formula, one from the Materials Project in space group C222_1."]}, "run_times": {"this_property": ["r²SCAN+U finite-difference Γ-point phonons with their ground state (10 atoms, 6×6×6 k-mesh, spin-polarised): 30 s on 16 vCPUs (AMD EPYC).", "r²SCAN+U single point with Berry-phase polarisation, 4 runs (10 atoms, 7×7×7 k-mesh, spin-polarised): 5 to 18 s each on 4 vCPUs (AMD EPYC), summing to 46 s.", "r²SCAN+U single point with Berry-phase polarisation (10 atoms, 7×7×7 k-mesh, spin-polarised): 13 s on 16 vCPUs (AMD EPYC).", "HSE06 single point (10 atoms, 4×4×4 k-mesh, spin-polarised): 12 s on 16 vCPUs (AMD EPYC).", "HSE06 DFPT permittivity and Born charges with their ground state (10 atoms, 4×4×4 k-mesh, further k-points of its own for the field's response, spin-polarised): 9.0 min on 16 vCPUs (AMD EPYC).", "PBEsol+U single point, 14 runs (10 atoms, spin-polarised): from 5 s (5×5×5 k-mesh) to 11 s (8×8×8 k-mesh) on 4 vCPUs, summing to 96 s.", "PBEsol+U search for the lowest filling of the orbitals, 2 runs (10 atoms, 3×3×3 k-mesh, spin-polarised, light settings): 2 s each on 4 vCPUs (AMD EPYC).", "PBEsol+U relaxation (10 atoms, 6×6×6 k-mesh, spin-polarised, 5 steps): 12 s on 4 vCPUs (Intel Xeon).", "PBEsol+U single point with band energies, 2 runs (10 atoms, 7×7×7 k-mesh, spin-polarised): 8 s (bands at 2 k-points) and 12 s (bands at 45 k-points) on 4 vCPUs.", "PBEsol+U DFPT Γ-point phonons, permittivity and Born charges with their ground state (10 atoms, 7×7×7 k-mesh, 10×10×10 k-mesh for the field's response in a reduced basis, 12×12×12 k-mesh for the sum of the electric susceptibility, spin-polarised): 2.4 min on 16 vCPUs (AMD EPYC).", "Together these used 3.5 vCPU-hours."]}}